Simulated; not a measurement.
{"formula": "Cs3KNa2As2", "space_group": "P3m1", "property": "electric field gradients and quadrupole couplings", "method": {"name": "r²SCAN+rVV10", "program": "dft", "known_error": "In our tests on 74 crystals, 83 quadrupole couplings of various elements lay typically 10% from the measured ones, and within 25% four times in five, though small ones can be far off."}, "notes": ["The gradients are for atoms at rest. Vzz is the tensor's principal value of largest size. A coupling is the size of eQVzz/h, for the isotope's tabulated quadrupole moment Q (Stone, IAEA, INDC(NDS)-0833, 2021). A site's number counts its element's sites in the structure's order."], "caution": "The crystal's structure or ground state is in some doubt; see the notes after the results.", "structure": {"cell": {"a": 5.389, "c": 11.906}, "sites": [["Cs", "1a", 0, 0, 0], ["Cs", "1a", 0, 0, 0.3254], ["Cs", "1b", "1/3", "2/3", 0.5134], ["K", "1b", "1/3", "2/3", 0.8265], ["Na", "1c", "2/3", "1/3", 0.1601], ["Na", "1c", "2/3", "1/3", 0.6862], ["As", "1a", 0, 0, 0.6826], ["As", "1b", "1/3", "2/3", 0.1621]], "relaxed_in": "r²SCAN+rVV10", "starting_structure": "a calculated one from the Open Quantum Materials Database"}, "values": {"sites": {"Cs1": {"Vzz_1e21_V_per_m2": -4.16, "asymmetry": 0.0, "isotope": "133Cs", "quadrupole_coupling_size_MHz": 0.345, "highest_NQR_line_MHz": 0.074}, "Cs2": {"Vzz_1e21_V_per_m2": -0.26, "asymmetry": 0.0, "isotope": "133Cs", "quadrupole_coupling_size_MHz": 0.022, "highest_NQR_line_MHz": 0.005}, "Cs3": {"Vzz_1e21_V_per_m2": -1.37, "asymmetry": 0.0, "isotope": "133Cs", "quadrupole_coupling_size_MHz": 0.113, "highest_NQR_line_MHz": 0.024}, "K": {"Vzz_1e21_V_per_m2": 0.44, "asymmetry": 0.0, "isotope": "39K", "quadrupole_coupling_size_MHz": 0.635, "highest_NQR_line_MHz": 0.317}, "Na1": {"Vzz_1e21_V_per_m2": 2.04, "asymmetry": 0.0, "isotope": "23Na", "quadrupole_coupling_size_MHz": 5.13, "highest_NQR_line_MHz": 2.57}, "Na2": {"Vzz_1e21_V_per_m2": 1.96, "asymmetry": 0.0, "isotope": "23Na", "quadrupole_coupling_size_MHz": 4.94, "highest_NQR_line_MHz": 2.47}, "As1": {"Vzz_1e21_V_per_m2": -1.55, "asymmetry": 0.0, "Vzz_axis": "along c", "isotope": "75As", "quadrupole_coupling_size_MHz": 11.7, "highest_NQR_line_MHz": 5.83}, "As2": {"Vzz_1e21_V_per_m2": 1.55, "asymmetry": 0.0, "Vzz_axis": "along c", "isotope": "75As", "quadrupole_coupling_size_MHz": 11.7, "highest_NQR_line_MHz": 5.83}}}, "ground_state": {"method": "r²SCAN+rVV10", "program": "dft", "energy_above_hull_meV_per_atom": 12, "magnetic_order": "none"}, "notes_on_the_results": {"notes": ["By Löwdin's projections, As1's p orbital along the axis of Vzz holds 1.43 electrons, and the two across it 1.45 each on average; As2's p orbital along the axis of Vzz holds 1.37 electrons, and the two across it 1.37 each on average. These counts move charge from anions to cations, so they compare only between sites with like neighbours, and to about 0.03 electron. In our tests an imbalance of under 0.2 electron followed the gradient poorly.", "The remaining notes are on the crystal's structure and ground state.", "At its size, the gap in r²SCAN+rVV10 is typically 20 to 40% too narrow, by our tests, and can be under half the real one."]}, "run_times": {"this_property": ["r²SCAN+rVV10 single point with electric field gradients (8 atoms, 196 k-points): 24 s on 4 vCPUs (Intel Xeon).", "r²SCAN+rVV10 single point (8 atoms, 196 k-points): 37 s on 4 vCPUs (Intel Xeon).", "Together these used 4.1 vCPU-minutes."]}}